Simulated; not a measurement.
{"film": "MoSi2", "face": "tetragonal MoSi₂(110)", "precursor": "Mo(PF3)6", "co_reactants": ["SiH2I2"], "about": "A calculated cycle of thermal atomic layer deposition (ALD), in growth on one face of the film itself, so it says nothing of nucleation on another material. Its values are calculated, and use a measurement only where they say so. The precursor and the process may never have been tried, and volatility wasn't calculated. * marks an adsorbed species, (g) a gas and (s) a solid. Formulas show which atoms are joined, and no multiple bonds.", "caveat": "In rev-vdW-DF2's tests of this slab with Cl, CO and an adatom, a finer k-mesh than the energies' moved an energy of adsorption by up to 0.005 eV (0.2%), a wider cell (where the site was the same) by 0.007 eV (0.3%), and more held layers by 0.04 eV (2.1%), where the percentages are of those energies' mean size. The film is taken to be this form of the crystal, though it may grow in another, or be amorphous.", "series": ["Thermal ALD on tetragonal MoSi₂(110) with SiH2I2, in which the metal's precursor changes", "Thermal ALD on tetragonal MoSi₂(110) from Mo(PF3)6, in which the co-reactant changes", "Thermal ALD from Mo(PF3)6 and SiH2I2, in which the film or its face changes"], "conditions": "Mo(PF3)6 at 10 Pa for 2 s, then SiH2I2 at 100 Pa for 10 s, each followed by 5 s in vacuum.", "method": {"slab": "The slab was cut from the crystal at rev-vdW-DF2's lattice (a = 3.215, c = 7.867 Å), and is 6.8 Å thick, with its lowest 50% of atoms held and Mo and Si outermost. In rev-vdW-DF2 its surface energy is 8% above that of the lowest face that was tried, (112), at chemical potentials midway between those of the film's equilibria with its two neighbouring solids.", "dft": "Plane-wave PAW DFT in our DFT code. Each adsorbed fragment and each step was calculated alone on a slab about 11 to 14 Å wide. Learned potentials proposed poses and paths, and rev-vdW-DF2 gave the structures and the adsorbates' harmonic vibrations. r²SCAN+rVV10, optB88-vdW and RPBE are single points on those. optB88-vdW is close kin to rev-vdW-DF2, so their agreement shows little. RPBE has no dispersion, and can leave a molecule unbound on those structures, which acts as a false barrier to its landing, so its kinetics means little for bulky precursors.", "network": "The steps were listed by rule: the loss of each ligand, the scissions of small fragments, chosen transfers of H and of ligands, and the ways to volatile products. A step outside that list may be faster. A metal complex or silane that any of our cycles doses is taken only in the pose in which it lands, even where a step makes it on the face. Some have a form that is lower by 0.2 to about 2 eV, so such a step can be far too slow.", "rates": "Harmonic transition-state theory, on the adsorbates' own modes less a saddle's lowest, with those under 50 cm⁻¹ raised to that, and ideal gases with their full entropy. There's no tunnelling, and equivalent paths count once. Diffusion and a molecule's landing in its adsorbed state are assumed to have no barrier. An atom joins or leaves a solid, with no barrier, as a bare adatom. On a flat face a lone one usually lies well above the solid, so the last ligand may leave more easily at a real step or island. A metal atom can also do so with one of the face's O, as at a kink, and in a further run with one halogen. Either can give etching, which may or may not be real. Where DFT's layers of a compound film's own elements, or of Al or Zn, gather into islands, atoms also pass straight between those and the solids, which can speed etching as well as growth, though a step's values are a lone adatom's. Other atoms first have to leave theirs.", "simulation": "Our own mean-field rate equations, with 15 sites a nm² and nothing fitted to measurements, ran from the clean face for up to 100 cycles. Residues can go on building up for thousands, so even a growth that isn't marked as still changing may later fall, or stop. By-products never return, one with a metal, Si or B but no C or H leaves no faster than its vapour pressure in that functional allows (where it isn't also a reactant, and the calculated solids and 100 Pa of O2 can make it up; RPBE's is often many powers of ten above the others', and can give false etching), and the face keeps its structure. In a cycle, residues stay on top and block the face, and a solid that their chemical potentials favour is only noted. The precursor was also run by itself, on the steps that all its cycles on this face share, and once more with its metal's carbides, nitrides, oxides and phosphides free to grow and one atomic layer of the film within reach. Any carbon of its own can also become graphite, with no barrier, in a third such run, and in no other. In those three its own O, and its N except on a nitride, are crowded as its other fragments are. No other solid has a surface of its own, so the model can miss the growth of an oxide that ends a real window. The cycles ended sooner only where they repeated exactly, or were very slow to integrate. Any others are marked as still changing if their deposit varied by over 5% plus 0.005 atoms a nm² in the last 30, unless they swing. A swing's mean can depend on the time steps. The metal and each calculated compound of the film's two elements can grow, with no barrier to nucleation or to mixing, though a bare metal atom reaches a compound only through its pure solid, and one atomic layer of the earlier film can react in each cycle, or in the whole of a reactant's run by itself. Many windows rest on that depth. Si or B that nothing takes up stays adsorbed, so its dose limits itself by assumption. Bare foreign adatoms that are under 1e-20 a site name no solid, unless the face also holds islands of them, or bare carbon chains.", "crowding": "A fragment's binding weakens as in DFT's layers of it, or of one with the same two or more atoms other than H, and steeply beyond the densest, which a small cell can make too sharp for a large ligand. Any other, and NH3, is raised by the layer's spreading pressure times its van der Waals footprint, and if it's volatile by at most its binding. Any attraction in DFT's layers is left out, unless single atoms gather into islands. A gas with a calculated vapour pressure counts as volatile above 1e-4 Pa, a sharp switch that can itself start or stop the growth. Only this cycle's own layers lend their curves, so another cycle on this face may crowd the same fragment differently. A molecule that may lie on top of the layer takes almost no room, so one that evaporates slowly can pile up past a layer. A metal complex's saddle is raised as its reactants are, and any other by the mean of its two sides. There are no hydrogen bonds between unlike species, so NH3 and H2O are hindered too much. In 5678 of our rev-vdW-DF2 calculations of a fragment or a saddle in a layer of another, made after this rule was chosen, the mean rise was 0.52 eV, and 0.80 eV by this rule, whose mean error was 0.50 eV (77% of the rises' mean size). 40% of those layers were of O, CO, Cl or F, and 75% on pure metals. A full layer can jam, since a step's products need their whole size in it, which can give a false lack of growth. Growth can be very sensitive to those sizes: making one residue 7% smaller cut one cycle's a hundredfold, and giving fragments that differ only in H their own sizes, in place of one, moved some onsets by over 200 K, in several functionals alike. The model also assumes that H crowds only H, that bare metal atoms crowd only each other, that a co-reactant's own O, N, halogen, Si, B, Al or Zn species crowd only each other (but for O beside a halide or oxide precursor), and that all the rest crowd each other. In DFT's layers those groups do crowd each other. The assumption stands in for a real layer's defects and for reactions on top of it, so the groups' amounts can add up to more than a real face holds. One further run has a single group."}, "checks_against_measurements": ["This model missed our pass mark against published processes (70% of each outcome right, and temperatures within 50 K, better than guessing their median and 75% in order). So did an earlier version, whose cases guided its changes. It ran at its own doses, on flat faces, and is fitted to no case, but wasn't built blind to any. Growth counted, self-limited or not, at any temperature that the paper tried, unless one foreign solid stayed favoured. The figures are rev-vdW-DF2's. Its new cases are too few for a pass. Of 6 processes that grew the metal, it grew it in 3, but all of those are just old cases with one more dose. In 6 that grew an oxide or a nitride, it grew no metal, but nothing else either. For 7 precursors, its temperatures of decomposition were a mean 219 K from the published ones (42% of the absolute temperature; +162 K with its sign), or 120 K (23%; +40 K) if their carbon can become graphite, against 85 K for guessing their median. Many of the published ones are only upper bounds, and one is disputed. On the old cases, which are no test of the changes, it grew the metal in 19 of the 24 that did (RPBE in 4, and rev-vdW-DF2 in 2 if every adsorbate crowds every other), and wrongly in 3 of the 11 that didn't. It was off by 78 K (16%; +58 K) in 18 lowest reported temperatures of growth, against 47 K for guessing, and by 267 K (50%; +255 K) in 8 of decomposition, or 126 K (24%; +37 K) with graphite, against 86 K. Temperatures outside 50 to 650 °C count as those ends, and without graphite 9 of the 15 precursors didn't decompose below 650 °C. Most of the processes that grew the metal burn the ligands of Ru, Rh or Ir, and none confirms the model's growth from a chloride, or of a silicide or an aluminide.", "The model also missed our pass mark on published processes for Co, Cu, Ni, Pt, W and four nitrides, with no silicide or aluminide among them. They were listed beforehand, but the model was then changed after runs on closely related cycles, and a few weren't calculated. In rev-vdW-DF2 it grew the metal in 13 of 15 that did (7 if every adsorbate crowds every other, and 4 in RPBE), though two of those were only a Cu precursor's own decomposition. The count stayed at 13 until more of nitrogen's steps were added, which made it 14, but that came after these results had been seen, so the gain is no test. It grew the metal in just 2 of 12 more that had been set aside as poorer tests. It grew a conducting nitride in 2 of 10 that did, and only from 450 °C. Of 28 that gave an oxide, another nitride or nothing, it wrongly grew the conductor in 11 (4 with that crowding), and nothing in 14. With O₂ or O₃ as the only co-reactant, all 12 processes of Co, Cu, Ni and W really gave oxides, but it gave the metal in 7. It was off by a mean 122 K (23% of the absolute temperature; +89 K with its sign) in 11 lowest reported temperatures of growth, most of all on the nitrides, against 79 K for guessing their median. In 11 temperatures of decomposition, many only bounds and none on Cu or Ni, it was off by 264 K (51%; +264 K), or 135 K (26%; +84 K) with graphite, against 66 K. Those figures count as 650 °C the 2 that didn't grow below that, and the 7 that didn't decompose (1 with graphite).", "Against the tabulated enthalpies of 26 whole reactions of 12 precursors (halides, carbonyls and RuO₄), for each molecule of precursor, the mean absolute error was 1.57 eV (47% of the mean size) in rev-vdW-DF2, 1.59 (47%) in r²SCAN+rVV10, 1.94 (57%) in optB88-vdW and 1.76 (52%) in RPBE. Every one was too far uphill in every method, so the methods' spread doesn't show this error. VASP repeated three of them in all but RPBE, and was a further 0.05 to 0.36 eV uphill (2% to 13% of the error). In rev-vdW-DF2, 93 differences between them of over 0.3 eV (5.1 on average) were 15% off, and 95% had the right sign. So rev-vdW-DF2 missed our pass mark (0.5 eV and 15%). For 3 that burn two precursors' ligands, the mean absolute error was 5.53 eV (8.9% of the mean size) in rev-vdW-DF2, 4.46 (7.1%) in r²SCAN+rVV10, 5.67 (9.1%) in optB88-vdW and 4.88 (7.8%) in RPBE. So rev-vdW-DF2 missed our pass mark (the same).", "Against 15 barriers of small molecules on Ru, Rh, Ir and NiAl, derived from measurements (three are those of functionals that match molecular beams, one of them RPBE), the mean absolute error was 0.41 eV (46% of the mean size) in rev-vdW-DF2, 0.50 (55%) in r²SCAN+rVV10, 0.35 (39%) in optB88-vdW and 0.16 (18%) in RPBE. On average rev-vdW-DF2 put the 7 from the gas 0.56 eV (77%) too low, the 5 splittings on the surface 0.29 eV (31%) too low and the 3 recombinations 0.28 eV (22%) too high. In rev-vdW-DF2, 29 differences between them of over 0.2 eV (0.87 on average) were 58% off, and 86% had the right sign. So rev-vdW-DF2 missed our pass mark (0.2 eV and 25%, with differences under 50% off and 85% right in sign). RPBE met it. Trends between faces are barely tested. No measured case had a halogen, a precursor or a large ligand, or was on Mo or a silicide.", "Against 9 binding energies of H, O and small molecules on Ru, Rh and Ir, derived from measurements, the mean absolute error was 0.33 eV (29% of the mean size) in rev-vdW-DF2, 0.49 (43%) in r²SCAN+rVV10, 0.33 (29%) in optB88-vdW and 0.29 (25%) in RPBE. In rev-vdW-DF2, all of them were too strong. RPBE's error is mostly that of NH₃ and two alkanes, which it binds too weakly or not at all. In rev-vdW-DF2, 7 differences between them of over 0.2 eV (0.61 on average) were 25% off, and 100% had the right sign. So rev-vdW-DF2 missed our pass mark (0.2 eV and 25%, with differences under 50% off and 85% right in sign). Trends between faces are barely tested. No measured case had a halogen, a precursor or a large ligand, or was on Mo or a compound."], "this_network": {"fragments": 63, "steps": {"with a saddle": 61, "with no saddle on their lowest proposed path": 8, "with an estimated top": 6, "dropped, since a fragment of theirs falls apart by itself": 2}, "layers": 10}, "how_steps_are_given": "Each functional's list is the reaction energy and the barrier (electronic, in eV), and log10 of the rate constant per second at 200, 300 and 400 °C. All are for the bare face, and count from reactants that lie apart, so crowding changes them. A rate is the constant times each reactant's coverage, and a landing's is for one site at its dose's pressure. The bonds and the prefactor are rev-vdW-DF2's, and the prefactor goes with the electronic barrier at 300 °C. The lists of fastest steps rank only scissions, chosen transfers and desorption, and not additions or most other reverse steps, which may be faster.", "cycle": {"simulation": "rev-vdW-DF2's at 400 °C", "outcome": "no growth of MoSi2", "route": "A closed route for one unit of film, which doesn't run at any useful rate. It's pieced together from the commonest steps in any of that simulation's cycles, with a preference for taking up a co-reactant and for ordinary by-products.", "net": {"reaction": "Mo(PF3)6(g) + 4 SiH2I2(g) → MoSi2(s) + 2 SiI4(g) + 6 PF3(g) + 4 H2(g)", "electronic energy, and free energy at 200, 300 and 400 °C with each gas at 1 bar, in eV": {"rev-vdW-DF2": [1.25, -3.86, -4.81, -5.76], "r²SCAN+rVV10": [2.63, -2.48, -3.43, -4.38], "optB88-vdW": [1.77, -3.35, -4.3, -5.24], "RPBE": [0.71, -4.41, -5.36, -6.3]}, "agreement": "The functionals agree on the sign at 300 °C, where they differ by up to 1.93 eV, or 43% of its mean size.", "by_other_methods": {"about": "Enthalpy at 298 K, partly from measurement. The gases and the solid's free atoms are in each method, in Gaussians, with rev-vdW-DF2's vibrations. The atoms condense by their elements' measured enthalpies of sublimation (CRC Handbook, 2000), and a compound forms from its elements in rev-vdW-DF2. It has no spin–orbit coupling, whose lowering of a heavy atom would put deposition further downhill. No rate or simulation uses it. Against the tabulated enthalpies of 12 reductions of gaseous halides and oxides by H₂, the mean absolute error was 0.46 eV (20% of the mean size) in ωB97M-V, 0.55 (23%) in ωB97M(2) and 0.35 (15%) in CCSD(T). So ωB97M-V missed our pass mark (0.5 eV and 15%). On the 26 reactions by which the slabs' methods were checked, the mean absolute error was 0.72 eV (21% of the mean size) in ωB97M-V, 0.85 (25%) in ωB97M(2) and 0.32 (9.4%) in CCSD(T). On the 3 that burn ligands, the mean absolute error was 1.68 eV (2.7% of the mean size) in ωB97M-V, 1.68 (2.7%) in ωB97M(2) and 0.32 (2.1%) in CCSD(T) (on the 1 that gave a value). No scored case had Rh or Ir.", "enthalpy_at_25_°C_eV": {"ωB97M-V": 0.63, "ωB97M(2)": 1.26}}}, "doses": [{"dose": "Mo(PF3)6", "sum": "Mo(PF3)6(g) + 2 Si* → MoSi2(s) + 6 PF3(g)", "steps": [{"step": "Mo(PF3)6(g) → Mo(PF3)6*", "rev-vdW-DF2": [-0.57, 0.0, 3.5, 3.4, 2.9], "r²SCAN+rVV10": [-0.77, 0.0, 3.5, 3.5, 3.4], "optB88-vdW": [-0.79, 0.0, 3.5, 3.5, 3.4], "RPBE": [0.43, 0.43, -6.4, -5.4, -4.6]}, {"step": "Mo(PF3)6* → Mo(PF3)5* + PF3*", "note": "Its top isn't a converged saddle, but is held where a learned potential's was.", "rev-vdW-DF2": [-1.54, 1.24, 0.4, 2.6, 4.2], "r²SCAN+rVV10": [-1.57, 1.41, -1.4, 1.1, 2.9], "optB88-vdW": [-1.5, 1.15, 1.3, 3.4, 4.9], "RPBE": [-0.16, 1.6, -3.4, -0.5, 1.5], "log10_prefactor": 13.5}, {"step": "Mo(PF3)5* → Mo(PF3)4* + PF3*", "note": "Its top isn't a converged saddle, but is held where a learned potential's was.", "rev-vdW-DF2": [-2.15, 0.1, 11.7, 11.8, 11.9], "r²SCAN+rVV10": [-2.23, 0.22, 10.3, 10.7, 10.9], "optB88-vdW": [-1.95, 0.16, 11.0, 11.3, 11.4], "RPBE": [-1.95, 0.47, 7.7, 8.5, 9.1], "log10_prefactor": 12.6}, {"step": "Mo(PF3)4* → Mo(PF3)3* + PF3*", "note": "Its lowest proposed path had no saddle. Any further barrier is the height of a pose on that path over the lowest one.", "rev-vdW-DF2": [-1.22, 0.32, 10.5, 11.2, 11.6], "r²SCAN+rVV10": [-1.09, 0.37, 10.0, 10.7, 11.2], "optB88-vdW": [-1.18, 0.33, 10.4, 11.0, 11.5], "RPBE": [-1.37, 0.43, 9.2, 10.1, 10.7], "log10_prefactor": 13.9}, {"step": "Mo(PF3)3* → Mo(PF3)2* + PF3*", "note": "Its lowest proposed path only rose, with no saddle, so the barrier is a lower bound for that path.", "rev-vdW-DF2": [0.14, 0.14, 11.5, 11.7, 11.8], "r²SCAN+rVV10": [0.24, 0.24, 10.9, 11.5, 11.7], "optB88-vdW": [0.12, 0.13, 11.3, 11.5, 11.7], "RPBE": [-0.04, 0.03, 12.4, 12.5, 12.5], "log10_prefactor": 13.0}, {"step": "Mo(PF3)2* → Mo(PF3)* + PF3*", "note": "Its lowest proposed path had no saddle. Any further barrier is the height of a pose on that path over the lowest one.", "rev-vdW-DF2": [-0.29, 0.13, 11.9, 12.2, 12.4], "r²SCAN+rVV10": [-0.28, 0.15, 11.7, 12.0, 12.3], "optB88-vdW": [-0.21, 0.17, 11.5, 11.9, 12.2], "RPBE": [-0.21, 0.08, 12.4, 12.7, 12.8], "log10_prefactor": 13.3}, {"step": "Mo(PF3)* → Mo* + PF3*", "rev-vdW-DF2": [0.06, 0.19, 10.5, 10.9, 11.1], "r²SCAN+rVV10": [0.13, 0.18, 10.6, 11.0, 11.2], "optB88-vdW": [0.05, 0.18, 10.6, 10.9, 11.2], "RPBE": [-0.02, 0.07, 11.8, 11.9, 12.0], "bonds_at_the_saddle": "Mo–F 3.83 Å", "log10_prefactor": 12.5}, {"step": "PF3* → PF3(g)", "times": "6", "rev-vdW-DF2": [1.75, 1.75, -1.3, 1.8, 3.9], "r²SCAN+rVV10": [2.0, 2.0, -3.9, -0.4, 2.1], "optB88-vdW": [1.74, 1.74, -1.1, 1.9, 4.0], "RPBE": [1.16, 1.16, 5.1, 7.0, 8.4], "log10_prefactor": 17.2}, {"step": "Mo* → Mo(s)", "reaction_energy_eV": {"rev-vdW-DF2": -1.89, "r²SCAN+rVV10": -2.04, "optB88-vdW": -1.8, "RPBE": -1.8}}, {"step": "1/2 Mo(s) + Si* → 1/2 MoSi2(s)", "times": "2", "reaction_energy_eV": {"rev-vdW-DF2": -0.36, "r²SCAN+rVV10": -0.43, "optB88-vdW": -0.25, "RPBE": -0.44}}]}, {"dose": "SiH2I2", "sum": "4 SiH2I2(g) → 2 SiI4(g) + 4 H2(g) + 2 Si*", "steps": [{"step": "SiH2I2(g) → SiH2I2*", "times": "4", "rev-vdW-DF2": [-2.84, 0.0, 4.7, 4.6, 4.6], "r²SCAN+rVV10": [-2.76, 0.0, 4.7, 4.6, 4.6], "optB88-vdW": [-2.7, 0.0, 4.7, 4.6, 4.6], "RPBE": [-1.42, 0.0, 4.7, 4.6, 4.6]}, {"step": "SiH2I2* → SiH2I* + I*", "times": "4", "note": "In DFT further bonds parted beyond its top.", "rev-vdW-DF2": [-0.01, 0.17, 10.6, 11.0, 11.2], "r²SCAN+rVV10": [-0.07, 0.16, 10.7, 11.0, 11.3], "optB88-vdW": [-0.14, 0.17, 10.7, 11.0, 11.3], "RPBE": [-0.19, 0.18, 10.6, 10.9, 11.1], "bonds_at_the_saddle": "Si–I 2.96 Å", "log10_prefactor": 12.5}, {"step": "SiH2I* → SiHI* + H*", "times": "4", "rev-vdW-DF2": [0.16, 0.23, 11.0, 11.4, 11.6], "r²SCAN+rVV10": [0.21, 0.24, 10.9, 11.2, 11.5], "optB88-vdW": [0.21, 0.32, 10.0, 10.6, 10.9], "RPBE": [0.29, 0.32, 10.1, 10.6, 10.9], "bonds_at_the_saddle": "Si–H 2.36 Å", "log10_prefactor": 13.4}, {"step": "SiHI* → SiI* + H*", "times": "4", "note": "Its top isn't a converged saddle, but is held where a learned potential's was. In DFT further bonds parted beyond its top.", "rev-vdW-DF2": [-0.14, 0.0, 13.0, 13.0, 12.9], "r²SCAN+rVV10": [-0.15, 0.04, 12.6, 12.6, 12.6], "optB88-vdW": [-0.13, 0.02, 12.8, 12.7, 12.7], "RPBE": [-0.13, 0.06, 12.3, 12.3, 12.4], "log10_prefactor": 13.0}, {"step": "SiI* → Si* + I*", "times": "2", "note": "Its lowest proposed path had no saddle. Any further barrier is the height of a pose on that path over the lowest one.", "rev-vdW-DF2": [-0.36, 0.03, 11.9, 12.0, 12.0], "r²SCAN+rVV10": [-0.42, 0.0, 12.3, 12.2, 12.2], "optB88-vdW": [-0.4, 0.04, 11.8, 11.9, 11.9], "RPBE": [-0.36, 0.08, 11.4, 11.5, 11.6], "log10_prefactor": 12.2}, {"step": "SiI* + I* → SiI2*", "times": "2", "rev-vdW-DF2": [0.23, 0.24, 9.9, 10.4, 10.7], "r²SCAN+rVV10": [0.4, 0.4, 8.3, 9.0, 9.5], "optB88-vdW": [0.27, 0.28, 9.5, 10.0, 10.4], "RPBE": [0.38, 0.39, 8.3, 9.1, 9.6], "bonds_at_the_saddle": "I–Si 3.06 Å", "log10_prefactor": 12.5}, {"step": "SiI2* + I* → SiI3*", "times": "2", "rev-vdW-DF2": [0.27, 0.54, 6.8, 7.8, 8.5], "r²SCAN+rVV10": [0.19, 0.6, 6.2, 7.3, 8.1], "optB88-vdW": [0.27, 0.53, 6.9, 7.9, 8.6], "RPBE": [0.07, 0.56, 6.6, 7.6, 8.4], "bonds_at_the_saddle": "Si–I 2.93 Å", "log10_prefactor": 12.6}, {"step": "SiI3* + I* → SiI4*", "times": "2", "rev-vdW-DF2": [0.84, 1.14, 0.1, 2.2, 3.7], "r²SCAN+rVV10": [0.88, 1.19, -0.5, 1.7, 3.3], "optB88-vdW": [0.8, 1.08, 0.6, 2.6, 4.1], "RPBE": [0.85, 1.13, 0.2, 2.3, 3.7], "bonds_at_the_saddle": "I–Si 3.81 Å", "log10_prefactor": 12.2}, {"step": "SiI4* → SiI4(g)", "times": "2", "rev-vdW-DF2": [3.22, 3.22, -16.5, -10.7, -6.7], "r²SCAN+rVV10": [3.08, 3.08, -15.0, -9.5, -5.6], "optB88-vdW": [3.24, 3.24, -16.7, -10.8, -6.8], "RPBE": [1.49, 1.49, 2.0, 4.5, 6.3], "log10_prefactor": 17.6}, {"step": "2 H* → H2*", "times": "4", "rev-vdW-DF2": [-0.14, 0.15, 11.0, 11.3, 11.5], "r²SCAN+rVV10": [-0.21, 0.1, 11.5, 11.7, 11.8], "optB88-vdW": [-0.1, 0.22, 10.3, 10.7, 11.0], "RPBE": [-0.2, 0.11, 11.4, 11.6, 11.8], "bonds_at_the_saddle": "H–H 1.38 Å", "log10_prefactor": 12.6}, {"step": "H2* → H2(g)", "times": "4", "rev-vdW-DF2": [0.61, 0.61, 8.6, 9.6, 10.3], "r²SCAN+rVV10": [0.69, 0.69, 7.7, 8.9, 9.7], "optB88-vdW": [9.3, 10.1, 10.7], "RPBE": [0.38, 0.38, 11.1, 11.6, 12.0], "log10_prefactor": 15.0}]}]}, "competing_reactions": {"fastest_steps_of_each_reactant_and_ligand": {"Mo(PF3)6*": [{"step": "Mo(PF3)6* → Mo(PF3)6(g)", "rev-vdW-DF2": [0.57, 0.57, 12.3, 13.1, 13.1], "r²SCAN+rVV10": [0.77, 0.77, 10.1, 11.3, 12.2], "optB88-vdW": [0.79, 0.79, 9.9, 11.1, 12.0], "RPBE": [-0.43, 0.0, 13.0, 13.1, 13.1], "log10_prefactor": 18.1}, {"step": "Mo(PF3)6* → Mo(PF3)5* + PF3*", "values": "as above"}], "SiH2I2*": [{"step": "SiH2I2* → SiH2I* + I*", "values": "as above"}, {"step": "SiH2I2* → SiHI2* + H*", "rev-vdW-DF2": [0.0, 7.1, 8.1, 8.8], "r²SCAN+rVV10": [0.02, 0.6, 6.5, 7.7, 8.5], "optB88-vdW": [-0.05, 0.48, 7.8, 8.7, 9.3], "RPBE": [0.02, 7.0, 8.1, 8.8], "bonds_at_the_saddle": "Si–H 3.36 Å", "log10_prefactor": 12.9}, {"step": "SiH2I2* → SiH2I2(g)", "rev-vdW-DF2": [2.84, 2.84, -13.0, -7.8, -4.2], "r²SCAN+rVV10": [2.76, 2.76, -12.1, -7.0, -3.6], "optB88-vdW": [2.7, 2.7, -11.5, -6.6, -3.1], "RPBE": [1.42, 1.42, 2.1, 4.7, 6.4], "log10_prefactor": 17.2}], "PF3*": [{"step": "PF3* → PF2* + F*", "rev-vdW-DF2": [0.25, 0.76, 4.6, 6.0, 6.9], "r²SCAN+rVV10": [0.36, 0.87, 3.4, 5.0, 6.1], "optB88-vdW": [0.22, 0.76, 4.6, 6.0, 6.9], "RPBE": [0.31, 0.87, 3.5, 5.0, 6.2], "bonds_at_the_saddle": "P–F 2.05 Å", "log10_prefactor": 12.7}, {"step": "PF3* → PF3(g)", "values": "as above"}]}, "the_precursor_alone": {"about": "One dose and purge of the precursor on the clean face at 400 °C, in rev-vdW-DF2's simulation.", "gases_given_off_less_taken_up_per_nm2": {}, "left_on_each_nm2": {"Si*": 1.1}}, "by_thermodynamics": {"about": "Each reactant's most favourable overall reaction by itself or with the film, whatever its rate, among the calculated solids and this network's gases, by rev-vdW-DF2's free energy at 300 °C.", "Mo(PF3)6": {"reaction": "9/4 MoSi2(s) + Mo(PF3)6(g) → 11/4 MoP2(s) + 1/2 MoP(s) + 9/2 SiF4(g)", "electronic energy, and free energy at 200, 300 and 400 °C with each gas at 1 bar, in eV": {"rev-vdW-DF2": [-14.17, -16.69, -17.16, -17.63], "r²SCAN+rVV10": [-14.27, -16.79, -17.26, -17.73], "optB88-vdW": [-14.75, -17.27, -17.74, -18.21], "RPBE": [-13.53, -16.05, -16.52, -16.99]}, "agreement": "The functionals agree on the sign at 300 °C, where they differ by up to 1.22 eV, or 7% of its mean size."}, "SiH2I2": {"reaction": "SiH2I2(g) → 1/2 Si(s) + 1/2 SiI4(g) + H2(g)", "electronic energy, and free energy at 200, 300 and 400 °C with each gas at 1 bar, in eV": {"rev-vdW-DF2": [-0.11, -0.29, -0.32, -0.35], "r²SCAN+rVV10": [-0.06, -0.24, -0.27, -0.3], "optB88-vdW": [-0.1, -0.27, -0.3, -0.34], "RPBE": [0.06, -0.11, -0.14, -0.17]}, "agreement": "The functionals agree on the sign at 300 °C, where they differ by up to 0.18 eV, or 70% of its mean size."}}, "decomposition_in_the_gas": {"method": "Single points in Gaussian bases in our DFT code, on PBE0-D3(BJ) structures, for the single steps that a search with the learned potential OrbMol-v2 found likeliest. Saddles have transition-state theory's rates, and bonds that break without one a ceiling, from rejoining at every collision. The rates are for 10 Pa of the vapour in 100 Pa of N2, and are forward ones alone, so less is lost where the products rejoin. Surfaces, chains and routes of several steps aren't counted, and can be far faster. Against 5 measured rates of silanes' and aluminium alkyls' eliminations at high pressure, the rates were off by a mean factor of 18.1 in ωB97M-V, 19.8 in PBE0-D3(BJ) and 86.0 in r²SCAN-D4. As free-energy barriers, in ωB97M-V, 8 differences between them of over 0.2 eV (0.68 on average) were 29% off, and 100% had the right sign. So ωB97M-V missed our pass mark (tenfold, with differences under 50% off and 85% right in sign). No transition metal's rate was checked, nor the slowing at low pressure. These rates aren't in the simulation.", "Mo(PF3)6": {"fastest_at_400_°C": "Mo(PF3)6 → Mo(PF3)5 + PF3", "log10 of a ceiling on the calculated channels' forward rate per second at 200, 300 and 400 °C": {"ωB97M-V": [0.9, 4.5, 6.5], "PBE0-D3(BJ)": [0.1, 3.7, 6.2], "r²SCAN-D4": [0.7, 4.3, 6.5], "ωB97M(2)": [-0.1, 3.6, 6.1]}}, "SiH2I2": {"fastest_at_400_°C": "SiH2I2 → SiHI + HI", "log10 of the calculated channels' forward rate per second at 200, 300 and 400 °C": {"ωB97M-V": [-13.2, -8.7, -5.7], "PBE0-D3(BJ)": [-14.2, -9.5, -6.2], "r²SCAN-D4": [-14.1, -9.3, -6.1], "ωB97M(2)": [-13.8, -9.3, -6.1], "CCSD(T)": [-13.5, -9.0, -5.8]}}}}, "simulated_growth": {"about": "Simulated every 25 °C. Growth is the metal's atoms a nm² in the last cycle, and counts from 0.15. It's unlimited, as in chemical vapour deposition, if it's over 30 or if a dose of the precursor by itself still deposits over a quarter as much after 200 to 1,900 s of it, on the shared steps, which lack any traps or routes that this cycle's add. That deposit may then still be changing, by tenfold or more. What one reactant deposits otherwise is named at about that share, and etching is a net loss of the metal. Such rates assume an endless supply of gas. Self-limited growth needn't be saturated, since the cycle may clear the residues that stop a reactant by itself. A window is where growth is self-limited, the metal's share of the deposit is within 9 at.% of the film's, the precursor doesn't go on depositing with its residues, and no foreign solid is named. One is named only if it's favoured at the end of every dose (in unlimited growth, of the precursor's), among the elements and the incomplete set of compounds, nearly all binary, that were calculated. The face also has to hold over one atom a nm² of each of its foreign elements, even if only in whole ligands, so a solid may be favoured within a window too. Of several, the one that gains most for each of its atoms is named, though another may be more stable. All four functionals put every checked deposition from a halide, a carbonyl or RuO4 too far uphill, by about half of its enthalpy's mean size, so a lack of growth, or etching, may be false even where they agree.", "rev-vdW-DF2": {"outcomes": {"50 to 650 °C": "no growth of MoSi2"}, "°C": [100, 150, 200, 250, 300, 350, 400], "Mo in a cycle": [0, 0, 0, 0, 0, 0, 0], "Si in a cycle": [0, 0, 0, 0, 0, 0, 0], "Mo from the precursor alone": [0, 0, 0, 0, 0, 0, 0], "at_400_°C_where_the_cycles_give_no_growth": {"left_on_each_nm2": {"Si*": 14}, "most_limiting_step": "Mo(PF3)6* → Mo(PF3)5* + PF3*, in the dose and purge of Mo(PF3)6. Its barrier on the bare face is 1.24 eV. Made ten times faster both ways, it raises the growth a few cycles later from 2.6e-05 to 0.00026, the most of 26 tried that pile up no residue. Over the last 20 of 200 more cycles the mean growth is 0.00022 with that haste, and 2.5e-05 without."}}, "r²SCAN+rVV10": {"outcomes": {"50 to 650 °C": "no growth of MoSi2"}, "°C": [100, 150, 200, 250, 300, 350, 400], "Mo in a cycle": [0, 0, 0, 0, 0, 0, 0], "Si in a cycle": [0, 0, 0, 0, 0, 0, 0], "Mo from the precursor alone": [0, 0, 0, 0, 0, 0, 0], "at_400_°C_where_the_cycles_give_no_growth": {"left_on_each_nm2": {"Si*": 14}, "most_limiting_step": "Mo(PF3)6* → Mo(PF3)5* + PF3*, in the dose and purge of Mo(PF3)6. Its barrier on the bare face is 1.41 eV. Made ten times faster both ways, it raises the growth a few cycles later from 4.7e-05 to 0.00046, the most of 25 tried that pile up no residue. Over the last 20 of 200 more cycles the mean growth is 0.00036 with that haste, and 4.6e-05 without."}}, "optB88-vdW": {"outcomes": {"50 to 650 °C": "no growth of MoSi2"}, "°C": [100, 150, 200, 250, 300, 350, 400], "Mo in a cycle": [0, 0, 0, 0, 0, 0, 0], "Si in a cycle": [0, 0, 0, 0, 0, 0, 0], "Mo from the precursor alone": [0, 0, 0, 0, 0, 0, 0], "at_400_°C_where_the_cycles_give_no_growth": {"left_on_each_nm2": {"Si*": 14, "P*": 0.9}, "most_limiting_step": "The face is still slowly filling with P, of which the doses remove less than they bring."}}, "RPBE": {"outcomes": {"50 to 650 °C": "no growth of MoSi2"}, "°C": [100, 150, 200, 250, 300, 350, 400], "Mo in a cycle": [0, 0, 0, 0, 0, 0, 0], "Si in a cycle": [0, 0, 0, 0, 0, 0, 0], "Mo from the precursor alone": [0, 0, 0, 0, 0, 0, 0], "at_400_°C_where_the_cycles_give_no_growth": {"left_on_each_nm2": {"Si*": 14}}}, "rev-vdW-DF2, if every adsorbate crowds every other": {"50 to 650 °C": "no growth of MoSi2"}, "rev-vdW-DF2, if a metal atom can join or leave the film with one halogen, as at a kink": {"50 to 650 °C": "no growth of MoSi2"}}, "one_simulated_cycle": {"about": "Cycle 100 of rev-vdW-DF2's simulation at 400 °C, on each nm². Only the largest amounts are given.", "doses": [{"dose": "Mo(PF3)6", "gases_given_off_less_taken_up": {}, "left_after_its_purge": {"Si*": 14}, "change_in_solids": {}}, {"dose": "SiH2I2", "gases_given_off_less_taken_up": {"SiH2I2(g)": -0.022, "H2(g)": 0.022, "SiI2(g)": 0.022}, "left_after_its_purge": {"Si*": 14}, "change_in_solids": {}}]}, "simulated_window_up_to_400_°C": {"rev-vdW-DF2": "none", "r²SCAN+rVV10": "none", "optB88-vdW": "none", "RPBE": "none", "agreement": "No functional has one.", "rev-vdW-DF2, if every adsorbate crowds every other": "none", "rev-vdW-DF2, if a metal atom can join or leave the film with one halogen, as at a kink": "none"}}